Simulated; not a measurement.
{"formula": "AgAlTeSe", "space_group": "I2_12_12_1", "property": "point defect", "of": {"defect": "Te on Al's site"}, "method": {"name": "r²SCAN+rVV10 supercell at one k-point, searched from several starting structures in PBEsol, corrected for its size, and set against HSE06's band edges", "program": "VASP 6.6.1, with our DFT code for the band edges and the permittivity, and pydefect 0.10.1 for the correction"}, "notes": ["Charges from +3 to −3 were calculated, in a supercell of 48 atoms whose images lie 11.4 Å apart. There, at one mean-value k-point, away from Γ, VASP relaxed 28 defect structures with PBEsol, and then, with r²SCAN+rVV10, the best at each charge that the defect held. A relaxation stops, often at its first step in the second functional, once it is predicted to gain under 4 meV more in the first or 8 meV in the second, and that gain is counted. One that runs out of steps may have up to 50 meV left. The size correction (after Kumagai and Oba) uses a static permittivity of 8.8 to 9.2 by axis.", "Only the nearest neighbours are listed, so longer bonds may be left out.", "The remaining notes are on the crystal's structure and ground state.", "r²SCAN+rVV10 puts Cu's and Ag's filled d levels too high, so such a compound's gap is typically 0.6 to 1.1 eV too narrow, and can close.", "With spin–orbit coupling a gap in r²SCAN+rVV10 is usually too narrow, so it needn't be nearer the real one than the gap without."], "caution": "Some of these results are doubtful; see the notes after them.", "structure": {"cell": {"a": 6.078, "b": 6.281, "c": 11.382}, "sites": [["Ag", "4c", 0, 0.25, 0.1107], ["Al", "4c", 0, 0.25, 0.6164], ["Te", "4a", 0.7328, 0, 0.25], ["Se", "4b", 0.25, 0.9593, 0]], "relaxed_in": "r²SCAN+rVV10", "starting_structure": "a calculated one, made by putting other elements into a structure from the Materials Project or the Crystallography Open Database and relaxing it with the learned potential PET-OMat"}, "values": {"stable_charges": null, "transition_levels": null, "formation_energy_with_fermi_level_at_valence_band_top_eV": null, "formation_energy_with_fermi_level_in_mid_gap_eV": null}, "ground_state": {"method": "r²SCAN+rVV10", "program": "our DFT code", "energy_above_hull_meV_per_atom": 27, "magnetic_order": "none"}, "notes_on_the_results": {"notes": ["The band edges are HSE06's, by our DFT code, 2.1 eV apart. Aligned by the mean electrostatic potential, HSE06's valence-band top lies 0.36 eV below r²SCAN+rVV10's, and its conduction-band bottom 0.14 eV above r²SCAN+rVV10's, whose gap is 1.57 eV with the supercell's settings. These values leave out spin–orbit coupling, which narrows the ground state's gap by 0.14 eV. Unless it is said below, a deep level stays put while those edges move, so its depth changes by that edge's shift.", "The defect's levels aren't settled, since at a charge of −3 the whole cell rearranged. Started from the same rearrangement, the perfect supercell gains nothing that matters in PBEsol, so the rearrangement is the defect's own, and reaches too far for this cell.", "The study goes on without counting those runs of the defect, so none of the numbers below is settled. As the Fermi level rises through the gap, the defect's charge goes from +1 to 0, then −1. (+1/0) lies 0.78 eV above the valence-band top and 1.28 eV below the conduction-band bottom. (0/−1) lies 1.22 eV above the valence-band top and 0.84 eV below the conduction-band bottom.", "At a charge of +1, it has 2 Se at 2.75 to 2.79 Å and 2 Te at 2.89 Å, where Al had 2 Se at 2.41 Å and 2 Te at 2.60 Å, and lies 0.3 Å off the site. At a charge of 0, with one unpaired electron and 37% of the atoms' spin on one Te, it has 1 Se at 2.78 Å and 2 Te at 2.85 Å, where Al had 2 Se at 2.41 Å and 2 Te at 2.60 Å (of which 1 Se is now 3.41 Å away), and lies 1.2 Å off the site. At a charge of −1, it has 1 Se at 2.83 Å and 2 Te at 2.87 Å, where Al had 2 Se at 2.41 Å and 2 Te at 2.60 Å (of which 1 Se is now 3.47 Å away), and lies 1.1 Å off the site, and one Se atom has moved 0.8 Å away from the defect's site.", "Formation energy, not settled: 1.93 eV with the Fermi level in mid-gap (1.14 eV at the valence-band top and 1.08 eV at the conduction-band bottom), under the conditions of growth that favour the defect most, with chemical potentials, counted from the elements at 0 K, of 0.00 eV for Te and −1.47 eV for Al, in equilibrium with elemental Te, solid AgAlTe₂ from the Materials Project and solid Ag₂Te from our own calculations. Under the conditions that favour it least, it costs 0.61 eV more. These energies put the crystal 27 meV per atom above its competing phases of other formulas, which is within the functional's error, so it is taken as level with them, which narrows the chemical potentials' range or fixes them.", "At a charge of −1 the defect can capture a hole from the valence-band top, which frees 1.22 eV. Its luminescence isn't settled, since its levels aren't, so these numbers are only for information. The atoms then move, by 8.0 amu^½ Å in mass-weighted distance, and give 0.24 eV to phonons, so the emission peaks at 0.99 eV. Of that relaxation, 0.06 eV is the correction for the cell's size, mostly for the ions' polarisation beyond it. The motion and its forces are only those within the cell. By the forces that set off that motion, the phonons' mean energy is 16 meV, and so the Huang–Rhys factor is 14. That makes the band 0.15 eV wide at half its height in the cold, and 0.26 eV at 300 K. The two states' parabolas cross 1.0 eV up, which is the classical barrier to capture without light. Any error in HSE06's gap passes into these energies.", "At a charge of −3 at least one starting structure didn't settle, or rearranged the whole cell, and is left out.", "These further numbers aren't settled. Another state at a charge of −3 isn't counted, since the whole cell rearranged. If it is counted, then by r²SCAN+rVV10's own states, at +1, 0, −1, −2 and −3, (−1/−3) lies 0.28 eV below the conduction-band bottom."], "on_the_method": {"known_error": "This sort of defect wasn't checked systematically, but donors' levels deeper than 0.1 eV were 0.4 eV from measured ones on average, and anion vacancies' 0.6 eV; formation energies were 0.5 eV off for Schottky and Frenkel pairs, nearly all in halides, and a like calculation of neutral oxygen vacancies was 0.8 eV off."}}, "run_times": {"this_property": ["Our DFT code, r²SCAN single point, 2 runs (8 atoms): 12 s (48 k-points) and 19 s (180 k-points) on 4 vCPUs (AMD EPYC).", "Our DFT code, r²SCAN single point with band energies, 2 runs (8 atoms, 48 k-points): 9 s (bands at 4 k-points) and 21 s (bands at 76 k-points) on 4 vCPUs (AMD EPYC).", "Our DFT code, HSE06 single point with band energies (8 atoms, 48 k-points, bands at 2 k-points): 57 s on 16 vCPUs (AMD EPYC).", "Our DFT code, r²SCAN single point with band energies (8 atoms, 5×5×5 k-mesh, bands at 4 k-points): 12 s on 4 vCPUs (AMD EPYC).", "Our DFT code, r²SCAN DFPT Γ-point phonons, permittivity and Born charges with their ground state (8 atoms, 72 k-points, 6×6×6 k-mesh for the density and further k-points of its own for the field's response): 56 s on 16 vCPUs (AMD EPYC).", "pydefect, finite-size charge corrections, 31 runs: 2 to 4 s each on 4 vCPUs (Intel Xeon), summing to 80 s.", "Its runs, timed or not, include those on the perfect crystal, and any on an element, but not those behind its hull of competing phases."]}}